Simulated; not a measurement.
{"film": "amorphous Al₂O₃", "guest": "Rh", "method": "Plane-wave PAW DFT in our DFT code, at Γ, in fixed periodic cells with one added atom of the guest. Many starts were proposed by a learned potential, and r²SCAN found every structure here, with a cutoff of 330 eV, coarse grids and a held total spin. Energies are single points at those structures, with a free spin and the program's search for lower electronic states, in r²SCAN, r²SCAN+rVV10 and PBEsol at 570 eV, and in HSE06 and DD-PBE0 at 510 eV. (The cutoffs are smooth, and the program's warnings quote their upper ends, 10% higher.) Another method may prefer another site, spin or path than r²SCAN's. DD-PBE0 is PBE0 with 1/ε∞ of exact exchange, here 0.36. A full shell with a wide gap was tested for a magnetic state only in r²SCAN. There is no spin–orbit coupling, and no thermal or zero-point term. A cell's highest filled and lowest empty Kohn–Sham levels are given where they lie at the guest, shifted for its images, which can put them outside the gap.", "cells": "The film is modelled by 6 periodic cells, with no surface, which were chosen from 8 for a low energy and a wide gap. First the learned potential PET-MAD-S 1.6 quenched them from the melt at a median rate of about 60 K/ps, with springs to keep hot anions from pairing. r²SCAN, in an earlier build of our DFT code, then aged each by keeping whichever of over 100 local disturbances lowered it, and r²SCAN+rVV10 relaxed it to zero stress. This record uses 4 of them.", "check_against_measurements": "We found no measured energy of solution or charge level to check these against. Ten ions' bonds in silica, two silicate glasses and As₂Se₃ were a mean of 3.7% from those in X-ray absorption, and mostly too long, which missed our mark of 3%. The measured ions have compensating charges nearby, which these lack, and six are in a glass of another composition.", "known_errors": "Cells scatter by a median 0.14 eV, and in 10 trials another seed's first search moved the stablest energy by a mean of 0.15 eV (each about 6% of a typical one), and at worst by 0.65 eV. In cells four times as large, 9 energies at charge +1 moved by a mean of 0.02 eV (about 1%), 16 at +2 by 0.10 eV (2%), and 10 at higher charges by 0.25 eV (5%), and at worst by 0.53 eV. About a tenth of charged sites have a potential that is centred away from the guest, and can be further off. VASP's r²SCAN, at the same structures, differed from 21 energies of solution by a mean of 0.04 eV (1.5%). A search twice as hard found a site over 0.1 eV lower for 16 of 81 charges, and ended that much higher for 3. Real films have rarer and deeper sites, and other defects, than a few small cells do, and their density may differ.", "film_alone": {"atoms_in_a_cell": {"Al": 44, "O": 66}, "density_g_per_cm3": 3.18, "r²SCAN_permittivity_at_Γ_as_a_median_of_three_cells": {"static": 7.99, "optical": 2.79}, "gap_at_Γ_eV": {"r²SCAN": 4.46, "r²SCAN+rVV10": 4.38, "PBEsol": 3.7, "HSE06": 5.53, "DD-PBE0": 7.41}}, "definitions": "An energy of solution is that of moving one atom from its own crystal (fcc Rh, relaxed in each semilocal method on a dense mesh), or from the vacuum, to the lowest site found in a cell. Any electrons go to or from the middle of that method's gap. A real contact sets another Fermi level, and each eV higher adds the charge × 1 eV, so a negative energy needn't mean that the metal dissolves. A charge is the whole cell's, and needn't be the guest's oxidation state. Its images are corrected by Kumagai and Oba's scheme. Charges from −1 to +3 were tried. A learned potential relaxed over 100 starts in a cell, in its voids and its bonds, and at each charge r²SCAN relaxed the lowest few and some others. In cell 1 r²SCAN also started from low sites found there for Pb, Zr and Au. In cell 2 r²SCAN also started from low sites found there for Fe, Mn and Ta. In cell 3 r²SCAN also started from low sites found there for Mo and V. In cell 4 r²SCAN also started from low sites found there for Y, Hf and W. The guest replaces no atom, so a slow reaction with the film could end lower. A charge has values only if r²SCAN leaves no loose electron, hole or spin in the film in at least half of the cells, though the film's own bonds may take up or give a pair of electrons. A level under 0 or over the gap lies in a band. Two of the film's atoms count as bonded up to 0.33 Å over their covalent radii's sum, unless both are Si, Ge, B or P and they share two or more N, O or C neighbours. A bond is listed as broken or made only if their distance also changes by over 0.5 Å, and a metal's contacts with metals, Si or Ge aren't listed.", "stablest_charge_at_mid-gap": {"r²SCAN": "+1", "r²SCAN+rVV10": "+1", "PBEsol": "+1", "HSE06": "+2", "DD-PBE0": "+2"}, "its_mean_energy_of_solution_eV": {"from_its_crystal": {"r²SCAN": 2.78, "r²SCAN+rVV10": 2.67, "PBEsol": 3.04}, "from_the_free_atom": {"r²SCAN": -2.62, "r²SCAN+rVV10": -3.12, "PBEsol": -3.64, "HSE06": -2.42, "DD-PBE0": -2.61}}, "references'_moments_μB": {"the_free_atom": 3.0}, "mean_charge_levels_over_the_valence_edge_eV": {"r²SCAN": {"+3/+2": 0.68, "+2/+1": 2.01, "+1/0": 2.64, "0/−1": 2.88}, "r²SCAN+rVV10": {"+3/+2": 0.7, "+2/+1": 2.02, "+1/0": 2.65, "0/−1": 2.87}, "PBEsol": {"+3/+2": 0.73, "+2/+1": 1.83, "+1/−1": 2.24}, "HSE06": {"+3/+2": 1.39, "+2/+1": 2.81, "+1/0": 3.58, "0/−1": 3.75}, "DD-PBE0": {"+3/+2": 2.34, "+2/+1": 3.86, "+1/0": 4.79, "0/−1": 5.01}}, "methods_agree_on": {"the_stablest_charge": false, "the_sign_from_its_crystal": true, "the_sign_from_the_free_atom": true}, "by_charge": {"−1": {"mean_from_its_crystal_eV": {"r²SCAN": 3.84, "r²SCAN+rVV10": 3.81, "PBEsol": 3.82}, "mean_from_the_free_atom_eV": {"r²SCAN": -1.57, "r²SCAN+rVV10": -1.98, "PBEsol": -2.85, "HSE06": -0.58, "DD-PBE0": -0.07}, "r²SCAN_lowest_sites": {"cell 1": {"from_its_crystal_eV": 4.26, "charge_correction_in_that_eV": 0.19, "film's_bonds_changed": {"broken": {"Al–O": 1}, "made": {"Al–O": 2}}, "neighbours_Å": "O 2.10, O 2.23, Al 2.45, Al 2.47, Al 2.59", "guest's_Bader_charge_e": -0.91, "cell's_moment_μB": 0, "highest_filled_level": {"over_the_film's_valence_edge_eV": 2.28, "share_on_the_guest": 0.71}, "atoms_within_3.6_Å_of_the_guest_xyz": "O 1.74 -0.44 -1.10; O -1.77 0.97 0.93; Al 0.98 1.61 1.56; Al -1.27 2.04 -0.58; Al 0.15 -1.95 1.69; Al 2.56 -0.60 0.56; Al 1.54 1.26 -1.89; O -2.09 0.85 -1.68; O -0.05 2.85 0.43; O 1.98 0.14 2.16; Al -2.65 -0.54 1.17; O 1.85 -2.20 0.94; O -0.14 2.13 -2.21; O -1.60 -1.53 2.20; O -2.73 -1.71 -0.24; Al -0.99 0.50 -3.06; Al 1.23 -1.69 -2.51; O 0.75 0.06 -3.23; O -0.33 -3.34 0.69; O -1.54 -1.30 -2.80; O -0.16 1.96 2.88; Al -3.01 -0.68 -1.75"}, "cell 2": {"from_its_crystal_eV": 3.83, "charge_correction_in_that_eV": 0.2, "film's_bonds_changed": {"broken": {"Al–O": 2}, "made": {"Al–O": 1}}, "neighbours_Å": "O 2.10, O 2.13, Al 2.37, Al 2.46, Al 2.63", "guest's_Bader_charge_e": -0.82, "cell's_moment_μB": 0, "highest_filled_level": {"over_the_film's_valence_edge_eV": 2.67, "share_on_the_guest": 0.79}, "atoms_within_3.6_Å_of_the_guest_xyz": "O -1.83 0.66 -0.78; O 2.03 -0.22 0.62; Al 1.90 1.22 -0.72; Al -0.65 2.12 -1.08; Al -1.09 -0.12 2.39; O -0.95 -2.55 -0.85; O -0.60 -1.92 2.08; O 1.04 2.75 -1.04; O -2.65 0.17 1.68; Al -2.00 0.20 -2.52; Al -2.73 1.63 0.58; Al -0.25 -3.17 0.66; O 1.46 -3.00 0.07; Al 2.85 -1.82 0.41; O -0.65 1.61 2.97; O 2.40 0.78 -2.41; O -1.16 1.83 -2.81"}, "cell 3": {"from_its_crystal_eV": 3.84, "charge_correction_in_that_eV": 0.22, "film's_bonds_changed": {"broken": {"Al–O": 14}, "made": {"Al–O": 17}}, "neighbours_Å": "O 2.04, O 2.10, Al 2.35, O 2.37, Al 2.43", "guest's_Bader_charge_e": -0.87, "cell's_moment_μB": 0, "highest_filled_level": {"over_the_film's_valence_edge_eV": 2.47, "share_on_the_guest": 0.75}, "atoms_within_3.6_Å_of_the_guest_xyz": "O -1.69 1.01 0.54; O 1.89 -0.88 -0.29; Al 1.13 -0.92 -1.85; O 1.30 1.74 0.95; Al -1.58 -1.03 -1.53; Al 1.83 -1.36 1.37; Al 1.52 2.39 -0.58; O -1.56 -1.11 2.39; Al -1.57 2.80 0.03; O -0.09 3.08 -1.05; Al -2.71 0.27 1.81; O -2.01 0.38 -2.55; O 1.94 -0.16 2.70; O 0.84 -2.69 1.87; O 0.91 0.15 -3.25; Al 1.69 1.61 2.60"}}}, "0": {"mean_from_its_crystal_eV": {"r²SCAN": 3.19, "r²SCAN+rVV10": 3.13, "PBEsol": 3.57}, "mean_from_the_free_atom_eV": {"r²SCAN": -2.21, "r²SCAN+rVV10": -2.66, "PBEsol": -3.1, "HSE06": -1.56, "DD-PBE0": -1.37}, "r²SCAN_lowest_sites": {"cell 1": {"from_its_crystal_eV": 3.42, "film's_bonds_changed": {"broken": {"Al–O": 1}, "made": {"Al–O": 1}}, "neighbours_Å": "O 2.14, O 2.33, O 2.39, Al 2.47", "guest's_Bader_charge_e": -0.08, "cell's_moment_μB": 1.0, "guest's_Hirshfeld_moment_μB": 0.88, "highest_filled_level": {"over_the_film's_valence_edge_eV": 2.79, "share_on_the_guest": 0.85}, "atoms_within_3.6_Å_of_the_guest_xyz": "O -1.10 1.83 0.17; O 1.18 -1.78 -0.93; O -1.78 -1.41 0.76; Al -2.20 -0.72 -0.87; O 2.65 0.61 -0.78; Al 2.20 -0.67 -1.82; Al -0.44 2.82 -1.05; O -1.41 -1.66 -2.17; O 1.21 2.79 -0.52; Al -1.98 -0.47 2.35; Al -0.66 -2.77 1.29; Al -1.84 1.95 1.69; O 1.13 -2.64 1.52; Al 1.12 -1.40 2.78; Al -0.03 -2.72 -1.88; O -0.65 2.01 -2.63; O 1.26 -0.03 -3.14; O -1.13 1.05 3.05; O -0.68 -1.67 2.93; O 2.36 -0.15 2.50; Al 3.35 0.03 0.89; O -3.09 0.71 1.51; O -3.01 0.69 -1.71"}, "cell 2": {"film's_bonds_changed": "none", "neighbours_Å": "O 2.12, O 2.20, Al 2.41, O 2.57, Al 2.66", "guest's_Bader_charge_e": -0.11, "cell's_moment_μB": 1.0, "guest's_Hirshfeld_moment_μB": 0.87, "highest_filled_level": {"over_the_film's_valence_edge_eV": 2.16, "share_on_the_guest": 0.82}, "lowest_empty_level": {"over_the_film's_valence_edge_eV": 3.68, "share_on_the_guest": 0.7}, "atoms_within_3.6_Å_of_the_guest_xyz": "O -1.66 0.97 -0.89; O 2.09 -0.18 0.64; Al 1.99 1.15 -0.73; O -0.82 -2.33 -0.72; Al -1.07 -0.08 2.43; O 0.90 2.54 -0.69; O -0.50 -1.81 2.19; O -2.56 0.23 1.59; Al -0.78 2.69 -1.39; Al -1.85 0.33 -2.56; Al -0.12 -3.09 0.74; Al -2.68 1.71 0.50; O 1.58 -2.98 0.12; O -0.61 1.68 2.90; Al 2.95 -1.77 0.42; Al -0.87 -2.30 -2.53; O 2.44 0.83 -2.43"}, "cell 3": {"from_its_crystal_eV": 3.15, "film's_bonds_changed": "none", "neighbours_Å": "O 2.20, O 2.30, Al 2.49, Al 2.66, Al 2.94", "guest's_Bader_charge_e": -0.13, "cell's_moment_μB": 1.0, "guest's_Hirshfeld_moment_μB": 0.89, "highest_filled_level": {"over_the_film's_valence_edge_eV": 1.75, "share_on_the_guest": 0.76}, "lowest_empty_level": {"over_the_film's_valence_edge_eV": 3.13, "share_on_the_guest": 0.75}}}}, "+1": {"mean_from_its_crystal_eV": {"r²SCAN": 2.78, "r²SCAN+rVV10": 2.67, "PBEsol": 3.04}, "mean_from_the_free_atom_eV": {"r²SCAN": -2.62, "r²SCAN+rVV10": -3.12, "PBEsol": -3.64, "HSE06": -2.38, "DD-PBE0": -2.46}, "r²SCAN_lowest_sites": {"cell 1": {"from_its_crystal_eV": 2.64, "charge_correction_in_that_eV": 0.2, "film's_bonds_changed": {"broken": {"Al–O": 1}}, "neighbours_Å": "O 2.03, O 2.03, O 2.08, O 2.15, Al 2.35", "guest's_Bader_charge_e": 0.34, "cell's_moment_μB": 0, "highest_filled_level": {"over_the_film's_valence_edge_eV": 1.08, "share_on_the_guest": 0.73}, "lowest_empty_level": {"over_the_film's_valence_edge_eV": 3.69, "share_on_the_guest": 0.6}, "atoms_within_3.6_Å_of_the_guest_xyz": "O -1.80 0.51 0.78; O 1.90 -0.49 -0.49; O 0.98 1.82 0.23; O -0.49 -2.03 -0.53; Al 0.05 -0.34 2.32; Al 1.39 -2.19 -0.65; Al 2.56 0.95 0.33; O -1.25 2.33 -1.19; Al 0.55 2.56 -1.34; O 0.55 1.34 -2.61; O -2.17 -0.11 -2.14; Al -1.82 -1.89 -1.73; Al -2.14 2.22 0.61; O -0.85 -1.98 2.32; O 0.66 1.48 2.81; Al -0.59 -3.10 0.97; O 1.30 -2.91 0.94; Al -3.30 -0.36 0.50; Al -1.24 1.25 -2.89; O 1.70 -0.89 2.78; Al 0.67 3.00 1.77"}, "cell 2": {"charge_correction_in_that_eV": 0.12, "film's_bonds_changed": {"broken": {"Al–O": 11}, "made": {"Al–O": 9}}, "guest's_Bader_charge_e": 0.57, "cell's_moment_μB": 2.0, "guest's_Hirshfeld_moment_μB": 1.63, "highest_filled_level": {"over_the_film's_valence_edge_eV": 1.81, "share_on_the_guest": 0.79}, "lowest_empty_level": {"over_the_film's_valence_edge_eV": 3.27, "share_on_the_guest": 0.72}, "atoms_within_3.6_Å_of_the_guest_xyz": "O -0.07 -1.52 1.40; O 0.16 1.97 -0.77; O 0.97 -1.69 -1.33; O -2.10 0.22 -1.33; Al 0.69 0.79 2.64; Al 1.85 2.16 -0.22; O 1.61 1.93 1.57; O 0.33 0.29 -3.13; O -2.72 -1.07 1.29; Al -1.46 -1.39 2.52; O 3.15 0.87 -0.43; O -0.99 0.26 3.15; Al 0.37 2.06 -2.57; Al 1.47 -1.01 -2.82; Al 1.27 -2.11 2.32; Al -1.47 0.06 -3.05; Al -2.23 2.17 -1.37; Al -3.34 -0.75 -0.42; Al 0.51 -3.30 -1.02; O 1.86 -0.46 3.00"}, "cell 3": {"from_its_crystal_eV": 2.85, "charge_correction_in_that_eV": 0.18, "film's_bonds_changed": {"broken": {"Al–O": 1}, "made": {"Al–O": 1}}, "neighbours_Å": "O 2.11, O 2.13, O 2.15, O 2.16, Al 2.54, Al 2.56", "guest's_Bader_charge_e": 0.36, "cell's_moment_μB": 0, "highest_filled_level": {"over_the_film's_valence_edge_eV": 1.86, "share_on_the_guest": 0.74}, "lowest_empty_level": {"over_the_film's_valence_edge_eV": 3.79, "share_on_the_guest": 0.59}, "atoms_within_3.6_Å_of_the_guest_xyz": "O -0.03 -2.05 0.48; O -0.30 2.10 0.04; O -1.98 -0.40 0.73; O 1.94 0.46 -0.84; Al -1.90 1.53 0.70; Al 2.35 0.00 1.00; O -1.97 -0.72 -1.86; O 1.43 -0.40 2.48; O 0.75 -1.98 -2.07; Al 2.06 -0.84 -2.10; Al -1.55 -2.21 1.47; Al 0.84 2.83 1.09; O -1.41 1.52 2.48; Al 0.11 0.76 3.21; Al 0.21 -3.25 -0.80; O -2.64 1.83 -0.95; Al -0.86 -1.76 -2.76; Al -3.11 -1.26 -0.58; Al 2.08 2.27 -1.54; O 0.72 2.03 -2.72; O 3.07 -1.53 0.50; Al -2.38 0.88 -2.38; O 1.17 2.07 2.61"}, "cell 4": {"charge_correction_in_that_eV": 0.08, "film's_bonds_changed": {"broken": {"Al–O": 16}, "made": {"Al–O": 19}}, "neighbours_Å": "O 2.39, O 2.39, O 2.40, O 2.47, O 2.52", "guest's_Bader_charge_e": 0.67, "cell's_moment_μB": 2.0, "guest's_Hirshfeld_moment_μB": 1.76, "highest_filled_level": {"over_the_film's_valence_edge_eV": 1.93, "share_on_the_guest": 0.86}, "lowest_empty_level": {"over_the_film's_valence_edge_eV": 3.83, "share_on_the_guest": 0.7}}}}, "+2": {"mean_from_its_crystal_eV": {"r²SCAN": 3.0, "r²SCAN+rVV10": 2.84, "PBEsol": 3.06}, "mean_from_the_free_atom_eV": {"r²SCAN": -2.4, "r²SCAN+rVV10": -2.95, "PBEsol": -3.61, "HSE06": -2.42, "DD-PBE0": -2.61}, "r²SCAN_lowest_sites": {"cell 1": {"from_its_crystal_eV": 3.54, "charge_correction_in_that_eV": 0.59, "film's_bonds_changed": {"broken": {"Al–O": 8}, "made": {"Al–O": 6}}, "neighbours_Å": "O 2.04, O 2.07, O 2.31, O 2.31, O 2.58", "guest's_Bader_charge_e": 0.92, "cell's_moment_μB": 1.0, "guest's_Hirshfeld_moment_μB": 0.8, "highest_filled_level": {"over_the_film's_valence_edge_eV": 0.66, "share_on_the_guest": 0.56}, "lowest_empty_level": {"over_the_film's_valence_edge_eV": 2.01, "share_on_the_guest": 0.62}, "atoms_within_3.6_Å_of_the_guest_xyz": "O 0.82 0.98 -1.59; O -0.85 -0.90 -1.66; O -1.55 -0.47 1.65; O -1.78 1.27 -0.75; O 1.74 1.70 0.87; Al -0.93 0.88 -2.25; Al -2.70 0.62 0.57; Al 1.45 2.46 -0.74; O 2.21 -1.88 1.07; Al -2.17 -2.13 0.91; O -0.07 3.25 -0.30; O 2.32 -1.16 -2.04; O -3.21 -1.09 -0.13; O -0.66 -3.13 1.38; Al -2.17 -2.05 -1.94"}, "cell 2": {"charge_correction_in_that_eV": 0.63, "film's_bonds_changed": {"broken": {"Al–O": 7}, "made": {"Al–O": 9}}, "neighbours_Å": "O 2.04, O 2.08, O 2.13, O 2.15, O 2.47", "guest's_Bader_charge_e": 1.0, "cell's_moment_μB": 1.0, "guest's_Hirshfeld_moment_μB": 0.84, "highest_filled_level": {"over_the_film's_valence_edge_eV": 0.57, "share_on_the_guest": 0.72}, "lowest_empty_level": {"over_the_film's_valence_edge_eV": 2.07, "share_on_the_guest": 0.77}}, "cell 3": {"from_its_crystal_eV": 2.18, "charge_correction_in_that_eV": 0.38, "film's_bonds_changed": {"broken": {"Al–O": 16}, "made": {"Al–O": 18}}, "neighbours_Å": "O 2.05, O 2.08, O 2.09, O 2.09, O 2.22", "guest's_Bader_charge_e": 0.96, "cell's_moment_μB": 1.0, "guest's_Hirshfeld_moment_μB": 0.77, "highest_filled_level": {"over_the_film's_valence_edge_eV": 1.24, "share_on_the_guest": 0.61}, "lowest_empty_level": {"over_the_film's_valence_edge_eV": 3.22, "share_on_the_guest": 0.58}, "atoms_within_3.6_Å_of_the_guest_xyz": "O -1.28 -0.39 -1.54; O 1.51 0.14 1.42; O 0.31 -2.02 0.45; O -0.11 1.99 -0.63; O 1.36 -0.59 -1.64; O -1.31 1.54 1.80; Al -2.68 -0.76 -0.61; Al 1.26 -1.57 2.02; Al 0.99 -2.52 -1.13; Al -0.07 -0.70 -2.88; O -0.59 -1.24 2.69; Al -0.03 2.81 1.35; Al 3.07 0.57 0.71; Al 1.54 2.80 -1.06; Al -0.91 0.42 3.22; O 2.93 1.49 -0.86; Al -0.78 2.43 -2.25; Al -1.72 -2.34 1.87; O -2.71 -2.14 0.44; O 1.61 3.10 0.68"}, "cell 4": {"charge_correction_in_that_eV": 0.52, "film's_bonds_changed": {"broken": {"Al–O": 15}, "made": {"Al–O": 19}}, "guest's_Bader_charge_e": 1.08, "cell's_moment_μB": 1.0, "guest's_Hirshfeld_moment_μB": 0.86, "highest_filled_level": {"over_the_film's_valence_edge_eV": 0.3, "share_on_the_guest": 0.75}, "lowest_empty_level": {"over_the_film's_valence_edge_eV": 2.09, "share_on_the_guest": 0.78}, "atoms_within_3.6_Å_of_the_guest_xyz": "O -1.92 -0.60 -0.01; O 0.41 -1.71 1.21; O 2.12 0.35 -0.51; O -1.00 1.31 -1.59; O -0.13 0.96 2.46; Al 1.94 -0.83 -1.82; O 0.93 -2.25 -1.39; Al -2.51 0.66 -1.08; Al 0.93 -3.23 0.06; Al -0.13 2.65 2.10; O 2.33 -0.03 2.48; O 0.65 3.28 0.70; Al 2.11 -1.72 2.10; O 0.93 -0.79 -3.29; Al -2.96 -1.79 0.71; Al -0.51 -2.31 2.64"}}}, "+3": {"mean_from_its_crystal_eV": {"r²SCAN": 4.56, "r²SCAN+rVV10": 4.34, "PBEsol": 4.18}, "mean_from_the_free_atom_eV": {"r²SCAN": -0.85, "r²SCAN+rVV10": -1.45, "PBEsol": -2.5, "HSE06": -1.05, "DD-PBE0": -1.25}, "r²SCAN_lowest_sites": {"cell 1": {"from_its_crystal_eV": 5.41, "charge_correction_in_that_eV": 1.65, "film's_bonds_changed": {"broken": {"Al–O": 5}, "made": {"Al–O": 5}}, "neighbours_Å": "O 1.97, O 2.03, O 2.03, O 2.05, O 2.09, O 2.12", "guest's_Bader_charge_e": 1.3, "cell's_moment_μB": 0, "highest_filled_level": {"over_the_film's_valence_edge_eV": -0.65, "share_on_the_guest": 0.61}, "lowest_empty_level": {"over_the_film's_valence_edge_eV": 2.24, "share_on_the_guest": 0.58}}, "cell 2": {"from_its_crystal_eV": 4.84, "charge_correction_in_that_eV": 1.6, "film's_bonds_changed": {"broken": {"Al–O": 7}, "made": {"Al–O": 10}}, "neighbours_Å": "O 1.98, O 2.01, O 2.07, O 2.09, O 2.37", "guest's_Bader_charge_e": 1.37, "cell's_moment_μB": 2.0, "guest's_Hirshfeld_moment_μB": 1.46, "highest_filled_level": {"over_the_film's_valence_edge_eV": -1.22, "share_on_the_guest": 0.58}, "lowest_empty_level": {"over_the_film's_valence_edge_eV": 0.2, "share_on_the_guest": 0.68}, "atoms_within_3.6_Å_of_the_guest_xyz": "O 1.02 -1.46 -0.85; O 0.03 -0.64 1.91; O 0.08 2.07 -0.02; O 0.13 0.48 -2.03; O -2.21 0.51 -0.68; Al 1.43 -0.62 -2.47; Al -1.69 0.36 -2.43; Al 0.21 2.42 -1.83; Al 1.81 2.43 0.43; Al 0.44 -3.08 -0.46; O -1.04 -3.02 0.50; O 3.04 1.10 0.17; O 1.50 2.11 2.17; O -2.74 -0.70 1.92; Al 0.56 1.07 3.27; Al -3.47 -0.43 0.23; Al 1.16 -1.68 2.85; Al -2.43 2.47 -0.74; O -1.45 2.19 -2.39; O 2.01 2.49 -1.61"}, "cell 3": {"from_its_crystal_eV": 2.91, "charge_correction_in_that_eV": 1.23, "film's_bonds_changed": {"broken": {"Al–O": 16}, "made": {"Al–O": 19}}, "neighbours_Å": "O 1.98, O 2.02, O 2.03, O 2.04, O 2.05, O 2.46", "guest's_Bader_charge_e": 1.32, "cell's_moment_μB": 0, "highest_filled_level": {"over_the_film's_valence_edge_eV": -0.44, "share_on_the_guest": 0.61}, "lowest_empty_level": {"over_the_film's_valence_edge_eV": 1.73, "share_on_the_guest": 0.6}}, "cell 4": {"charge_correction_in_that_eV": 1.73, "film's_bonds_changed": {"broken": {"Al–O": 11}, "made": {"Al–O": 11}}, "neighbours_Å": "O 2.03, O 2.04, O 2.05, O 2.07, O 2.12, O 2.48", "guest's_Bader_charge_e": 1.41, "cell's_moment_μB": 0, "highest_filled_level": {"over_the_film's_valence_edge_eV": -0.98, "share_on_the_guest": 0.61}, "lowest_empty_level": {"over_the_film's_valence_edge_eV": 0.94, "share_on_the_guest": 0.63}, "atoms_within_3.6_Å_of_the_guest_xyz": "O -1.02 0.34 1.72; O 1.44 -0.52 1.35; O -0.33 -1.99 0.37; O 1.43 -0.33 -1.46; O 0.10 2.12 0.03; O -1.69 0.44 -1.76; Al -0.94 2.11 1.48; Al 1.27 -2.34 1.22; Al -0.12 -0.55 2.99; Al 2.81 0.78 -1.16; Al 1.14 -1.66 -2.60; Al 3.01 0.19 1.75; Al -1.37 -2.86 1.53"}}}}, "doubts": ["Some of these results are doubtful; see the notes after them."], "notes_on_the_results": {"doubts": ["At charge +1, the cells' sites rank quite differently in PBEsol and DD-PBE0 than in r²SCAN, so the mean there is probably too high, and its levels unsure.", "At charge +2, the cells' sites rank quite differently in PBEsol than in r²SCAN, so the mean there is probably too high, and its levels unsure."]}, "run_times": ["the guest's starting places, by geometry alone, 4 runs: 8 to 11 s each on 4 vCPUs (AMD EPYC).", "relaxations with a learned potential, and not DFT, 40 runs (111 atoms): 4 to 22 s each on one shared H100.", "relaxations at each charge, in r²SCAN at the searches' cutoff, in our DFT code, 4 runs (111 atoms): 187 to 238 s each on one H200.", "relaxations at each charge, in r²SCAN at the searches' cutoff, in our DFT code, 20 runs (111 atoms): 280 to 1,255 s each on 4 vCPUs (AMD EPYC 9755).", "relaxations of the film with the guest taken out, in r²SCAN at the searches' cutoff, in our DFT code, 14 runs (110 atoms): 72 to 590 s each on 4 vCPUs (AMD EPYC 9755).", "single points in r²SCAN, with the search for lower states, in our DFT code, 14 runs (110 atoms): 33 to 161 s each on 8 vCPUs (AMD EPYC 9755).", "single points in r²SCAN, then r²SCAN+rVV10, then PBEsol, with the search for lower states, in our DFT code, 24 runs (110 to 111 atoms): 32 to 239 s each on 8 vCPUs (AMD EPYC, AMD EPYC 9755).", "single points in HSE06, then DD-PBE0, with the search for lower states, in our DFT code, 14 runs (110 to 111 atoms): 12 to 39 s each on one H200.", "single points in HSE06, then DD-PBE0, with the search for lower states, in our DFT code, 10 runs (111 atoms): 31 to 94 s each on one H100.", "the free atom in r²SCAN, in our DFT code (1 atoms): 34 s on 8 vCPUs (AMD EPYC).", "the free atom in r²SCAN+rVV10, in our DFT code (1 atoms): 91 s on 8 vCPUs (Intel Xeon).", "the free atom in PBEsol, in our DFT code (1 atoms): 21 s on 8 vCPUs (AMD EPYC).", "the free atom in HSE06, in our DFT code (1 atoms): 59 s on 8 vCPUs (Intel Xeon).", "the free atom in DD-PBE0, in our DFT code (1 atoms): 56 s on 8 vCPUs (AMD EPYC).", "the guest's own crystal, relaxed in r²SCAN, in our DFT code (1 atoms): 12 s on 8 vCPUs (AMD EPYC).", "the guest's own crystal, relaxed in r²SCAN+rVV10, in our DFT code (1 atoms): 25 s on 8 vCPUs (Intel Xeon).", "the guest's own crystal, relaxed in PBEsol, in our DFT code (1 atoms): 13 s on 8 vCPUs (AMD EPYC)."]}